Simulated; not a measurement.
{"formula": "BiTaO4", "space_group": "Pnna", "property": "electronic permittivity and Born charges", "method": {"name": "HSE06 perturbation theory, with the ions held, on the structure from r²SCAN", "program": "dft", "known_error": "In our tests of HSE06 on 19 crystals without moments, the electronic permittivity was typically 2% from the measured one, and at worst 35% too low."}, "notes": ["The indices and the reflectance, at normal incidence, hold well below the gap and above the vibrations, and the polarisability is by Clausius and Mossotti's relation. A single permittivity is a mean over directions, and the single index and the reflectance follow from the mean electronic permittivity. The principal indices are listed lowest first, and the birefringence is their spread.", "Tensors have x along a and y in the plane of a and b, and a Born tensor is that of the atom at its site's listed position, with a row for each direction of the field. An element's sites are numbered in the structure's order.", "The structure's stability wasn't tested in HSE06.", "The values leave out spin–orbit coupling.", "The remaining notes are on the crystal's structure and ground state.", "With spin–orbit coupling a gap in r²SCAN is usually too narrow, so it needn't be nearer the real one than the gap without."], "structure": {"cell": {"a": 5.66, "b": 11.8, "c": 4.984}, "sites": [["Bi", "4c", 0.25, 0, 0.2209], ["Ta", "4d", 0.6363, 0.25, 0.25], ["O", "8e", 0.0848, 0.0977, 0.9123], ["O", "8e", 0.1435, 0.6959, 0.0059]], "relaxed_in": "r²SCAN", "starting_structure": "a measured one from the Crystallography Open Database"}, "values": {"electronic_permittivity": 5.0, "refractive_index": 2.24, "principal_refractive_indices": [2.207, 2.24, 2.263], "birefringence": 0.057, "reflectance_below_the_gap": 0.146, "electronic_polarisability_Å3_per_formula_unit": 11.4, "electronic_permittivity_tensor": [[5.02, 0, 0], [0, 5.12, 0], [0, 0, 4.87]], "born_charges_e": [{"site": "Bi", "mean": 4.39, "tensor": [[4.41, 0.17, 0], [0.6, 4.88, 0], [0, 0, 3.87]]}, {"site": "Ta", "mean": 7.45, "tensor": [[7.33, 0, 0], [0, 7.4, 0.36], [0, -0.41, 7.62]]}, {"site": "O1", "mean": -2.87, "tensor": [[-2.46, -0.31, -0.91], [-0.54, -3.86, 1.38], [-0.39, 1.28, -2.29]]}, {"site": "O2", "mean": -3.05, "tensor": [[-3.42, -0.29, 1.91], [-0.12, -2.28, 0.62], [1.96, 0.73, -3.46]]}]}, "ground_state": {"method": "r²SCAN", "program": "dft", "energy_above_hull_meV_per_atom": 0, "magnetic_order": "none"}, "notes_on_the_results": {"notes": ["The field's k-mesh was a little too coarse. So the response is corrected by two thirds of the change that r²SCAN shows from that mesh to a converged one, since HSE06's electronic permittivity changed by about that share in our tests. Uncorrected, its mean is 4.88.", "The remaining notes are on the crystal's structure and ground state.", "Without spin–orbit coupling, a wide gap in r²SCAN of an oxide of Bi is typically within about 10% of the measured edge of absorption."]}, "run_times": {"this_property": ["HSE06 single point (24 atoms, 8 k-points): 33 s on 16 vCPUs (Intel Xeon).", "HSE06 DFPT permittivity and Born charges with their ground state (24 atoms, 8 k-points): 4.7 min on 16 vCPUs (AMD EPYC).", "r²SCAN DFPT permittivity and Born charges with their ground state (24 atoms, 8 k-points): 75 s on 4 vCPUs (AMD EPYC).", "r²SCAN DFPT permittivity and Born charges with their ground state (24 atoms, 24 k-points, 6×6×6 k-mesh for the field's response in a reduced basis): 1.8 min on 16 vCPUs (AMD EPYC).", "Together these used 2.0 vCPU-hours."]}}